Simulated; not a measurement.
{"formula": "Ti6FeNi", "space_group": "I4/mmm", "property": "magnetic ordering temperature, exchange couplings and magnons", "method": {"name": "r²SCAN linear response, with a classical Monte Carlo", "program": "The DFT code and UppASD 6.0.2"}, "notes": ["The spins are turned slightly, with all the electrons free to relax, and the energy is mapped on E = −Σ J e·e over pairs of unit vectors, so a positive J favours parallel spins.", "The response is on a k-mesh of 432 points, with 172 empty bands and a smearing of 0.1 eV.", "The model leaves out anisotropy, which can hold a collinear order against a small gain.", "The Curie–Weiss temperature is much rougher than an ordering temperature, and can have the wrong sign where couplings compete.", "A coupling's neighbours are the number of such pairs that an atom of its first site has, on average.", "An element's sites are numbered as they come in the structure.", "The remaining notes are on the crystal's structure and ground state.", "r²SCAN puts the magnetic metals Cr, Fe and Co too low in energy beside many of their compounds, so one that has been made can seem unstable, most of all where that element is among its competing phases.", "r²SCAN can give a metal moments that are too large, or that the real one lacks, and can choose the wrong order."], "caution": "Some of these results are doubtful; see the notes after them.", "values": {"neel_temperature_K": null, "mean_field_temperature_K": null, "curie_weiss_temperature_K": 222, "model_keeps_the_order": false, "magnon_bandwidth_meV": null, "mean_spins_within_spheres_μB": {"Fe": 1.19}, "chief_couplings": [{"pair": "Fe–Fe", "distance_Å": 4.22, "neighbours": 4, "spins": "parallel", "J_meV": 5.93}, {"pair": "Fe–Fe", "distance_Å": 5.97, "neighbours": 4, "spins": "parallel", "J_meV": 6.16}, {"pair": "Fe–Fe", "distance_Å": 7.42, "neighbours": 8, "spins": "opposed", "J_meV": 1.49}, {"pair": "Fe–Fe", "distance_Å": 8.44, "neighbours": 4, "spins": "parallel", "J_meV": 1.0}, {"pair": "Fe–Fe", "distance_Å": 9.52, "neighbours": 16, "spins": "opposed", "J_meV": -0.4}, {"pair": "Fe–Fe", "distance_Å": 11.24, "neighbours": 8, "spins": "opposed", "J_meV": -0.62}]}, "structure": {"cell": {"a": 4.221, "c": 13.592}, "sites": [["Ti", "4e", 0, 0, 0.248], ["Ti", "8g", 0, 0.5, 0.1097], ["Fe", "2a", 0, 0, 0], ["Ni", "2b", 0, 0, 0.5]], "relaxed_in": "r²SCAN", "starting_structure": "a calculated one from the Alexandria database"}, "ground_state": {"method": "r²SCAN", "program": "dft", "energy_above_hull_meV_per_atom": 53, "magnetic_order": "antiferromagnetic", "kind_of_order_is_decided_in_this_method": false}, "notes_on_the_results": {"notes": ["In this calculation it is a metal. The moments on Ti1 (0.20 μB), Ti2 (0.14 μB) and Ni (0.48 μB) count as induced, and not as spins.", "All of one atom's couplings add up to: Fe +46.4 meV. In such a sum each counts as positive where it favours this order. The model fades them out between 7 and 14 Å, and each sum is of the faded ones, though the chief couplings are given whole. In the model, parallel spins lie 5.5 meV per spin below this order, with the structure held.", "Cooled in UppASD, the model ends in another collinear order, 5.5 meV per spin below this order. That gain is 19.3% of the cooled state's energy. In that state the Fe–Fe pairs at 7.42 Å that are opposed in this order have a mean cosine of +1.00, and the Fe–Fe pairs at 9.52 Å that are opposed in this order have a mean cosine of +1.00.", "In a classical Monte Carlo (UppASD) the cooled state orders at 167 K, against 222 K in mean field. Since that state isn't the collinear order that was calculated, neither of its temperatures is given as a value. Couplings from small turns may not hold so far from the calculated order, so they suggest only that turning some spins would lower it. Moments this small change their size as they turn, which the model leaves out, so the temperatures may be wrong by a factor of two or more.", "The remaining notes are on the crystal's structure and ground state.", "The magnetic order is undecided, since the lowest states are too close to rank with confidence."]}, "run_times": {"this_property": ["r²SCAN single point (16 atoms, 64 k-points, spin-polarised, light settings): 15 s on 4 vCPUs (Intel Xeon).", "r²SCAN single point with exchange couplings (16 atoms, 432 k-points, spin-polarised): 28 min on 16 vCPUs (AMD EPYC).", "UppASD, classical Heisenberg Monte Carlo temperature scan with the model's ground state (2 spins and 86 couplings per cell, supercells of some thousands of spins): 30 s on 16 vCPUs (Intel Xeon).", "Together these used 7.7 vCPU-hours."]}}